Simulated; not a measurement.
{"formula": "NbRuSb", "space_group": "F-43m", "property": "point defect", "of": {"defect": "O on Sb's site"}, "method": {"name": "HSE06 supercell at one k-point, with the atoms held where r²SCAN left them after a search in PBEsol, and corrected for its size", "program": "VASP 6.6.1, with our DFT code for the band gap and the permittivities, and pydefect 0.10.1 for the correction", "known_error": "Twenty donors' levels were 0.13 eV from measured ones on average, but the eight deeper than 0.1 eV were 0.3 off and the worst 1.2."}, "notes": ["Only the nearest neighbours are listed, so longer bonds may be left out."], "caution": "Some of these results are doubtful; see the notes after them.", "values": {"host_band_gap_eV": 1.02}, "structure": {"cell": {"a": 6.162}, "sites": [["Nb", "4a", 0, 0, 0], ["Ru", "4c", 0.25, 0.25, 0.25], ["Sb", "4b", 0.5, 0.5, 0.5]], "relaxed_in": "r²SCAN", "starting_structure": "a calculated one from the Materials Project"}, "ground_state": {"method": "r²SCAN", "program": "our DFT code", "energy_above_hull_meV_per_atom": 0, "magnetic_order": "none"}, "notes_on_the_results": {"notes": ["Charges from +1 to −3 were calculated, in a supercell of 48 atoms whose images lie 10.7 Å apart. There, at one mean-value k-point, away from Γ, VASP relaxed 19 defect structures with PBEsol, and then, with r²SCAN, the best at each charge that the defect held. A relaxation stops, often at its first step in the second functional, once it is predicted to gain under 4 meV more in the first or 8 meV in the second, and that gain is counted. One that runs out of steps may have up to 50 meV left. The size correction (after Kumagai and Oba) uses a static permittivity of 35.", "VASP then ran HSE06 on four of the defect's structures and on the perfect cell, with the atoms held. Those are the states that were stable in r²SCAN or might become so, and the hybrid hasn't tested any other charge. The valence-band top is the perfect cell's highest level, moved by r²SCAN's step from its k-point to the true top, and the gap of 1.0 eV is HSE06's by our DFT code. These values leave out spin–orbit coupling, which narrows the ground state's gap by 0.02 eV.", "A carrier is widely spread in the hybrid. In so small a cell its exchange with itself and the size correction then make its level too deep, so that isn't settled.", "A charge of −2 isn't counted, since its last carriers are probably the band's own, which only so small a cell holds near the defect.", "As the Fermi level rises through the gap, the defect's charge seems to go from +1 to −1, then −2. (+1/−1) isn't settled: at a charge of 0, its hole might trap itself in so polar a crystal, and no distortion that would trap it was calculated. Whatever that state's energy, the charges +1 and −1 cross 0.19 eV above the valence-band top and 0.82 eV below the conduction-band bottom, so the acceptor level is at least that deep. The charge of +1 may not be stable at all, since the state at a charge of 0 may lie lower. (−1/−2) isn't settled, and came out 0.99 eV above the valence-band top and 0.03 eV below the conduction-band bottom.", "Counting from the valence-band top, the study from r²SCAN's energies, in the same gap, has (+1/−1) unsettled at 0.32 eV. Not all of that study's levels are settled.", "At a charge of +1, it has 4 Ru at 2.54 to 2.60 Å and 6 Nb at 3.02 to 3.08 Å, where Sb had 4 Ru at 2.67 Å and 6 Nb at 3.08 Å. At a charge of −1, it has 3 Nb at 1.95 to 3.27 Å and 2 Ru at 2.22 Å, where Sb had 4 Ru at 2.67 Å and 6 Nb at 3.08 Å (of which 3 Nb are now 3.30 to 4.27 Å away and 2 Ru are now 3.47 to 3.49 Å away), and lies 1.2 Å off the site. At a charge of −2, with one unpaired electron and 59% of the atoms' spin on three Nb, it has 3 Nb at 1.95 to 2.96 Å and 2 Ru at 2.26 Å, where Sb had 4 Ru at 2.67 Å and 6 Nb at 3.08 Å (of which 3 Nb are now 3.69 to 4.33 Å away and 2 Ru are now 3.27 to 3.89 Å away), and lies 1.4 Å off the site.", "At a charge of −2 a carrier has a wide orbital, which in so small a cell gains up to 0.14 eV too much by exchange with itself, so it may be bound that much less.", "That near the conduction-band bottom, and at so high a charge, (−1/−2) may not lie in the gap at all, given the error of the correction for the cell's size.", "The remaining notes are on the crystal's structure and ground state.", "Without spin–orbit coupling, a narrow gap in r²SCAN of a compound of Sb, Te, Hg or Tl can be too wide as well as too narrow."]}, "run_times": {"this_property": ["Our DFT code, r²SCAN single point (3 atoms, 6×6×6 k-mesh): 6 s on 4 vCPUs (AMD EPYC).", "Our DFT code, HSE06 single point with band energies (3 atoms, 6×6×6 k-mesh, bands at 3 k-points): 20 s on 16 vCPUs (AMD EPYC).", "Our DFT code, r²SCAN single point with band energies (3 atoms, 7×7×7 k-mesh, bands at 4 k-points): 5 s on 4 vCPUs (AMD EPYC).", "Our DFT code, r²SCAN DFPT Γ-point phonons, permittivity and Born charges with their ground state (3 atoms, 6×6×6 k-mesh, further k-points of its own for the field's response): 14 s on 4 vCPUs (AMD EPYC).", "pydefect, finite-size charge corrections, 24 runs: 2 to 3 s each on 4 vCPUs, summing to 51 s.", "Its runs, timed or not, include those on the perfect crystal, and the semilocal search for the defect's structures."]}}